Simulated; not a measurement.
{"material": "amorphous SiO₂", "defect": "Sr in place of Si", "method": "These results are calculated by density functional theory, in the hybrid HSE06 unless a key names another functional. The film is modelled by 6 periodic cells, with no surface, which were chosen from 12 for a low energy, a wide gap and few dangling bonds. First the learned potential PET-MAD-S 1.6 quenched them from the melt at about 80 K/ps, with springs to keep hot anions from pairing. r²SCAN then aged each by keeping whichever of over 100 local disturbances lowered it, and r²SCAN+rVV10 relaxed it to zero stress. Plain r²SCAN then relaxed its atoms once more. Each site is a random Si atom of a cell. The film only relaxes about the defect, and isn't melted or annealed with it, so an impurity that was there during growth may be bonded otherwise. Our plane-wave PAW DFT code relaxed each charge at fixed volume and spin, first in r²SCAN (500 eV) from distorted starts and from the neighbouring charges' structures, and then in HSE06 (450 eV) from the best of those, at the k-point (¼, ¼, ¼), with Γ too for the band edges. Spin–orbit coupling and zero-point motion are left out. Charged cells have Kumagai and Oba's correction, and vertical levels that of Gake et al., both in our own code, with the film's dielectric constants from perturbation theory in r²SCAN, at Γ in one to three of its cells.", "known_error": "In our tests, mostly on vacancies, H and main-group guests in oxides and nitrides, a site's thermodynamic level in HSE06 moved by 0.05 eV in VASP at the same structures (root mean square), by 0.2 in a cell four times as large, and by 0.2 with 60% more starts, which moved a mean of six sites by 0.1. Most hardly moved, and a few by 1 eV or more. Those starts moved HSE06's vertical levels by 0.4 eV, and formation energies in both HSE06 and r²SCAN by 0.2, apart from two sites in Si₃N₄. Where we compared them, HSE06's gaps of such cells lay from about 1.5 eV under measured ones (SiO₂ and AlN) to about 1 over (Nb₂O₅), so whether a level near an edge is in a real film's gap isn't settled.", "check_against_measurements": "In HSE06, eleven vertical levels in amorphous oxides were 0.9 eV from measured absorption, photoemission and detrapping energies (root mean square), which misses our bar of 0.6, though an absorption also has the attraction that these leave out. The error in a change was 1.2 eV, against 2.1 for predicting none. HSE06's thermodynamic levels in two silicate glasses failed against redox potentials in melts: under 80% of pairs were in order, and changes were worse than predicting none. A melt compensates each charge and these cells don't, and the errors follow the defect's charge, by about 1 eV for each unit.", "warnings": ["Some of these results are doubtful; see the notes after them."], "definitions": "A level is the Fermi level at which two relaxed charges are equal in energy, whatever barrier lies between them. A vertical level keeps the atoms of its first charge, and has no attraction between electron and hole. Each method's edges are its own highest filled and lowest empty levels of the same cell with nothing added. They can be tail states, and they and the film's own traps can lie on the miscoordinated atoms that a fast quench leaves. U is the level at which a charge gains an electron less that at which it loses one. It is given only at sites where every carrier is on or beside the defect, and the spin on the Sr changes in both steps with no bond between anions made or broken, so its mean needn't be the difference of the mean levels. A carrier counts as spread if under about half of it lies in a sphere of 15 atoms' volume. So small a cell can't hold a shallow, hydrogen-like state. A state with no unpaired electron is spin-restricted. Each method has its own state of each charge, which is the lowest that it found, except that one with a spread carrier has to be 0.7 eV lower to count, and one with a carrier trapped elsewhere 0.5 eV. Charges that weren't tried can be lower, as the film itself can trap further carriers. A bond is any contact within 0.45 Å of the covalent radii's sum that no third atom bridges at over 80°. Formation energies have the Fermi level at the method's own valence edge, and exchange atoms with fcc Sr and Si. They leave out what the glass itself gained, where undoing the defect shows a gain. If the Sr held all the change, its formal valence would be the charge plus 4. An atom's spin or share is that in its Voronoi cell.", "charges_tried": ["0", "−1", "−2"], "site": "4 of 6", "place_angstrom": [6.12, 0.23, 0.39], "bonds_of_the_Si_that_was_there_in_r2scan": "O at 1.60, O at 1.61, O at 1.61, O at 1.63 Å", "the_host_cells_atoms_by_number_of_bonds_in_r2scan": {"O": {"2": 72}, "Si": {"4": 36}}, "structure_before_relaxing_made_from_the_r2scan_host": {"lattice_angstrom": [[11.41, 0.223, 0.147], [0.223, 12.046, -0.093], [0.147, -0.094, 12.041]], "positions_angstrom": {"O1": [6.45, 6.72, 9.76], "O2": [2.23, 5.91, 9.3], "O3": [4.02, 2.93, 5.45], "O4": [10.4, 8.56, 7.47], "O5": [5.74, 7.65, 3.22], "O6": [7.11, 5.96, 4.76], "O7": [0.32, 7.21, 5.34], "O8": [8.82, 6.35, 10.98], "O9": [1.37, 2.46, 5.57], "O10": [2.19, 7.84, 0.59], "O11": [10.82, 7.59, 9.81], "O12": [8.54, 3.82, 3.38], "O13": [9.56, 9.75, 0.67], "O14": [0.62, 6.13, 2.06], "O15": [2.11, 3.49, 10.1], "O16": [2.99, 0.72, 0.73], "O17": [9.32, 1.79, 11.4], "O18": [7.53, 3.39, 10.34], "O19": [2.1, 5.39, -0.1], "O20": [8.38, 8.29, 9.2], "O21": [4.98, 0.57, 4.84], "O22": [0.73, 9.84, 1.33], "O23": [10.17, 10.09, 9.67], "O24": [11.16, 5.97, 7.54], "O25": [3.62, 11.52, 2.97], "O26": [10.0, 3.88, 6.52], "O27": [7.49, 8.54, 4.92], "O28": [10.43, 8.42, 2.69], "O29": [8.2, 3.86, 0.78], "O30": [3.13, 5.92, 2.19], "O31": [2.86, -0.24, 10.22], "O32": [2.95, 11.1, 7.57], "O33": [11.42, 5.29, 10.76], "O34": [10.65, 7.32, 0.34], "O35": [8.27, 2.16, 5.46], "O36": [7.47, 8.48, 11.68], "O37": [3.11, 10.21, 0.08], "O38": [9.35, 5.94, 2.15], "O39": [6.85, 1.59, 12.06], "O40": [8.44, 2.44, 8.03], "O41": [0.8, 11.22, 8.96], "O42": [5.89, 10.27, 3.75], "O43": [2.76, 7.3, 4.4], "O44": [5.35, 11.64, 11.32], "O45": [9.19, 6.81, 5.99], "O46": [11.1, 11.71, 11.49], "O47": [2.26, 4.69, 4.49], "O48": [6.73, 4.58, 8.16], "O49": [2.59, 4.38, 7.09], "O50": [1.54, 11.88, 5.49], "O51": [7.61, 9.15, 2.22], "O52": [5.39, 0.44, 1.81], "O53": [3.8, 2.08, 2.99], "O54": [6.28, 2.6, 3.87], "O55": [11.81, 1.99, 10.95], "O56": [10.29, 11.2, 2.79], "O57": [11.46, 3.49, 8.66], "O58": [3.84, 10.42, 5.31], "O59": [6.74, 5.4, 2.25], "O60": [1.11, 9.35, 10.81], "O61": [11.14, 1.33, 4.03], "O62": [2.44, 7.03, 6.97], "O63": [10.72, 1.42, 1.46], "O64": [1.68, 9.3, 5.96], "O65": [4.7, 5.42, 4.09], "O66": [1.8, 1.4, 8.53], "O67": [9.22, 4.8, 8.84], "O68": [4.54, 5.96, 8.07], "O69": [8.6, 1.27, 3.06], "O70": [7.46, 11.13, 0.4], "O71": [6.77, 7.05, 7.12], "O72": [10.57, 1.37, 6.57], "Si73": [7.89, 2.45, 3.93], "Si74": [8.23, 4.77, 2.11], "Si75": [3.82, 0.72, 2.11], "Si76": [1.97, 6.35, 1.17], "Si77": [8.0, 2.65, 11.69], "Si78": [2.95, 5.78, 7.85], "Si79": [3.76, 11.54, 11.54], "Si80": [0.41, 1.15, 5.37], "Si81": [2.25, 11.88, 8.77], "Si82": [7.95, 3.77, 8.85], "Si83": [1.83, 7.72, 5.65], "Si84": [2.46, 10.69, 6.08], "Si85": [10.61, 7.2, 6.61], "Si86": [1.05, 2.46, 9.49], "Si87": [10.56, 6.99, 1.92], "Si88": [4.66, 11.19, 4.19], "Si89": [10.52, 4.55, 7.9], "Si90": [2.54, 3.59, 5.66], "Si91": [7.95, 9.63, 0.71], "Si92": [9.93, 8.66, 9.0], "Si93": [10.43, 6.55, 10.97], "Si94": [10.15, 0.79, 2.86], "Si95": [11.5, 10.68, 10.33], "Si96": [10.6, 9.87, 1.92], "Si97": [6.05, 6.09, 3.54], "Si98": [10.74, 1.23, 11.89], "Si99": [1.75, 9.32, 0.18], "Si100": [3.17, 5.84, 3.8], "Si101": [6.7, 8.92, 3.54], "Si102": [7.73, 7.46, 10.43], "Si103": [1.66, 4.98, 10.49], "Si104": [4.8, 2.09, 4.31], "Si105": [9.32, 2.41, 6.65], "Si106": [7.63, 7.13, 5.74], "Si107": [6.13, 6.09, 8.27], "Sr108": [6.12, 0.23, 0.39]}}, "gap_in_hse06_ev": 7.47, "gap_in_r2scan_ev": 6.37, "levels": [{"charges": "0/−1", "above_valence_edge_in_hse06_ev": 4.12, "below_conduction_edge_in_hse06_ev": 3.35, "above_valence_edge_in_r2scan_ev": 2.99, "notes_on_hse06": ["Here the spin changes on the atoms beside the Sr, and hardly on the Sr itself."]}, {"charges": "−1/−2", "above_valence_edge_in_hse06_ev": 4.57, "below_conduction_edge_in_hse06_ev": 2.91, "above_valence_edge_in_r2scan_ev": 3.81, "notes_on_hse06": ["Here the spin changes on the atoms beside the Sr, and hardly on the Sr itself."]}], "vertical_levels": [{"from_charge": "−1", "to_charge": "0", "above_valence_edge_in_hse06_ev": 1.72, "below_conduction_edge_in_hse06_ev": 5.75}, {"from_charge": "−1", "to_charge": "−2", "above_valence_edge_in_hse06_ev": 6.87, "below_conduction_edge_in_hse06_ev": 0.6}, {"from_charge": "−2", "to_charge": "−1", "above_valence_edge_in_hse06_ev": 2.86, "below_conduction_edge_in_hse06_ev": 4.62}], "states_in_hse06": [{"charge": "0", "unpaired_electrons": 0, "carriers": "on or beside the defect", "lowest_of_the_charges_tried_at_fermi_levels": "below 4.12 eV", "formation_energy_in_r2scan_ev": 4.66, "bonds_of_the_added_Sr": "O at 2.24, O at 2.24, O at 2.76, O at 2.77 Å", "new_bonds_between_anions": ["O39–O52 at 1.45 Å"], "other_minima": [{"uncorrected_energy_over_this_in_hse06_ev": 1.1, "unpaired_electrons": 2}], "unpaired_electrons_tried_in_either_method": [0, 2], "starts": {"HSE06": 3, "r²SCAN": 16}, "largest_force_ev_per_angstrom": 0.02, "relaxed_positions_of_atoms_that_moved_over_0.15_angstrom": {"O1": [6.45, 6.5, 9.98], "O2": [2.31, 5.65, 9.21], "O3": [3.94, 2.84, 5.08], "O4": [9.95, 8.45, 7.53], "O5": [5.72, 7.63, 3.57], "O6": [6.97, 5.82, 5.03], "O7": [0.32, 7.5, 5.54], "O8": [8.9, 6.16, 10.99], "O12": [8.72, 3.89, 3.51], "O13": [9.37, 9.75, 0.84], "O15": [1.96, 3.31, 10.29], "O16": [3.66, 0.64, 0.27], "O17": [8.86, 1.47, 11.79], "O18": [7.73, 3.36, 10.47], "O19": [2.27, 5.43, -0.17], "O20": [8.2, 8.37, 9.66], "O21": [5.3, 0.69, 4.63], "O22": [0.63, 9.96, 1.18], "O23": [10.03, 10.12, 9.59], "O25": [4.75, 11.53, 2.37], "O27": [7.51, 8.39, 5.3], "O28": [10.62, 8.46, 2.71], "O29": [8.33, 3.95, 0.92], "O30": [3.19, 6.07, 2.14], "O31": [2.63, -0.25, 10.13], "O32": [3.01, 11.39, 7.33], "O36": [7.48, 7.94, 12.16], "O37": [3.02, 10.24, -0.04], "O38": [9.45, 6.03, 2.27], "O39": [6.36, 2.22, 12.28], "O41": [0.8, 10.99, 8.69], "O42": [6.13, 10.22, 4.18], "O44": [5.3, 11.0, 10.46], "O45": [9.28, 6.61, 5.88], "O46": [10.98, 11.76, 11.21], "O47": [2.19, 4.66, 4.33], "O48": [6.65, 4.38, 8.36], "O49": [2.76, 4.34, 6.89], "O50": [1.35, 11.83, 5.37], "O51": [7.8, 8.82, 2.65], "O52": [6.2, 1.08, 0.99], "O53": [4.25, 2.04, 2.56], "O54": [6.4, 2.84, 3.81], "O55": [11.23, 2.18, 10.87], "O57": [11.47, 3.64, 8.65], "O58": [3.7, 10.9, 4.75], "O59": [6.85, 5.48, 2.45], "O64": [2.07, 9.34, 5.96], "O66": [1.46, 1.36, 8.57], "O70": [6.89, 10.54, 0.77], "O71": [7.05, 6.83, 7.43], "Si74": [8.34, 4.86, 2.28], "Si75": [4.61, 0.81, 1.54], "Si77": [7.89, 2.77, 11.94], "Si78": [3.04, 5.69, 7.78], "Si79": [3.94, 11.33, 11.15], "Si81": [2.16, 11.87, 8.62], "Si84": [2.55, 10.87, 5.86], "Si86": [0.82, 2.46, 9.54], "Si88": [5.02, 11.32, 3.95], "Si90": [2.55, 3.56, 5.47], "Si91": [7.78, 9.31, 1.09], "Si92": [9.7, 8.62, 9.11], "Si95": [11.46, 10.66, 10.14], "Si97": [6.04, 6.05, 3.73], "Si98": [10.48, 1.18, 11.88], "Si101": [6.8, 8.8, 3.9], "Si102": [7.69, 7.24, 10.74], "Si104": [4.95, 2.15, 4.03], "Si106": [7.7, 6.92, 5.95], "Si107": [6.17, 5.94, 8.46], "Sr108": [7.09, -0.51, -1.1]}}, {"charge": "−1", "unpaired_electrons": 1, "carriers": "on or beside the defect", "lowest_of_the_charges_tried_at_fermi_levels": "above 4.12 eV and below 4.57 eV", "formation_energy_in_r2scan_ev": 7.66, "correction_included_in_hse06_ev": 0.31, "bonds_of_the_added_Sr": "O at 2.27, O at 2.27, O at 2.45, O at 2.59, O at 2.69 Å", "atoms_with_most_spin": [{"atom": "O52", "spin": 0.59, "from_the_added_atom_angstrom": 2.5, "bonds": "Si at 1.63, Sr at 2.45 Å"}, {"atom": "O39", "spin": 0.36, "from_the_added_atom_angstrom": 2.6, "bonds": "Si at 1.58, Sr at 2.59 Å"}], "other_minima": [{"uncorrected_energy_over_this_in_hse06_ev": 0.08, "unpaired_electrons": 1}], "unpaired_electrons_tried_in_either_method": [1], "starts": {"HSE06": 3, "r²SCAN": 11}, "largest_force_ev_per_angstrom": 0.038, "relaxed_positions_of_atoms_that_moved_over_0.15_angstrom": {"O1": [6.44, 6.42, 9.97], "O2": [2.32, 5.69, 9.28], "O3": [3.97, 2.91, 5.21], "O4": [9.94, 8.43, 7.53], "O5": [5.65, 7.67, 3.62], "O6": [6.95, 5.83, 5.02], "O7": [0.29, 7.51, 5.51], "O8": [8.91, 6.08, 10.92], "O10": [1.98, 7.87, 0.49], "O12": [8.62, 3.91, 3.48], "O13": [9.25, 9.78, 0.85], "O15": [1.96, 3.32, 10.29], "O16": [3.52, 0.62, 0.45], "O17": [8.87, 1.54, 11.85], "O18": [7.99, 3.43, 10.4], "O19": [2.28, 5.4, -0.11], "O20": [8.19, 8.26, 9.62], "O21": [5.2, 0.67, 4.76], "O22": [0.52, 9.94, 1.16], "O23": [9.99, 10.08, 9.58], "O25": [4.38, 11.49, 2.6], "O27": [7.49, 8.4, 5.3], "O29": [8.22, 4.01, 0.89], "O30": [3.1, 6.13, 2.21], "O31": [2.41, -0.16, 10.3], "O32": [2.98, 11.36, 7.51], "O33": [11.54, 5.35, 10.88], "O34": [10.51, 7.41, 0.34], "O36": [7.51, 7.8, 12.16], "O37": [2.93, 10.22, 0.0], "O39": [6.34, 2.25, 11.98], "O41": [0.69, 11.06, 8.72], "O42": [6.21, 10.28, 4.11], "O44": [5.11, 11.11, 10.48], "O45": [9.25, 6.6, 5.88], "O46": [10.88, 11.75, 11.24], "O48": [6.63, 4.33, 8.34], "O49": [2.68, 4.35, 6.97], "O51": [7.77, 8.72, 2.64], "O52": [6.05, 0.83, 1.46], "O53": [4.07, 2.02, 2.74], "O54": [6.35, 2.77, 3.86], "O55": [11.26, 2.16, 10.9], "O57": [11.41, 3.67, 8.71], "O58": [3.86, 10.68, 5.09], "O59": [6.77, 5.53, 2.45], "O60": [0.94, 9.36, 10.7], "O64": [1.95, 9.35, 6.09], "O66": [1.44, 1.4, 8.56], "O67": [9.12, 4.91, 8.55], "O70": [6.65, 10.31, 0.78], "O71": [7.0, 6.81, 7.42], "Si74": [8.24, 4.88, 2.25], "Si75": [4.45, 0.76, 1.75], "Si77": [7.82, 2.82, 11.88], "Si79": [3.79, 11.38, 11.26], "Si81": [2.07, 11.91, 8.73], "Si84": [2.58, 10.83, 6.03], "Si86": [0.8, 2.48, 9.56], "Si88": [4.96, 11.28, 4.09], "Si91": [7.69, 9.22, 1.07], "Si92": [9.68, 8.58, 9.11], "Si95": [11.37, 10.67, 10.16], "Si97": [5.99, 6.09, 3.74], "Si98": [10.45, 1.19, 11.9], "Si99": [1.58, 9.38, 0.08], "Si101": [6.78, 8.81, 3.89], "Si102": [7.69, 7.15, 10.71], "Si104": [4.89, 2.14, 4.13], "Si106": [7.67, 6.93, 5.95], "Si107": [6.15, 5.88, 8.45], "Sr108": [6.74, -0.12, -0.69]}}, {"charge": "−2", "unpaired_electrons": 0, "lowest_of_the_charges_tried_at_fermi_levels": "above 4.57 eV", "formation_energy_in_r2scan_ev": 11.47, "correction_included_in_hse06_ev": 1.47, "bonds_of_the_added_Sr": "O at 2.24, O at 2.31, O at 2.31, O at 2.45, O at 2.71 Å", "unpaired_electrons_tried_in_either_method": [0], "starts": {"HSE06": 2, "r²SCAN": 8}, "largest_force_ev_per_angstrom": 0.008, "relaxed_positions_of_atoms_that_moved_over_0.15_angstrom": {"O1": [6.4, 6.49, 9.84], "O2": [2.32, 5.73, 9.29], "O4": [10.16, 8.51, 7.53], "O7": [0.32, 7.45, 5.39], "O8": [8.87, 6.08, 10.78], "O10": [1.93, 7.82, 0.36], "O15": [1.95, 3.34, 10.21], "O16": [2.94, 0.56, 0.77], "O17": [8.88, 1.74, 11.89], "O18": [8.06, 3.51, 10.31], "O19": [2.26, 5.34, -0.1], "O20": [8.21, 8.19, 9.38], "O23": [9.9, 10.06, 9.66], "O24": [11.22, 6.03, 7.39], "O26": [10.12, 3.85, 6.34], "O27": [7.43, 8.48, 5.05], "O28": [10.62, 8.46, 2.73], "O29": [8.71, 4.32, 0.76], "O30": [3.12, 6.2, 2.18], "O31": [2.04, -0.13, 10.49], "O32": [2.83, 11.21, 7.75], "O34": [10.39, 7.24, 0.41], "O36": [7.58, 7.87, 11.99], "O37": [2.99, 10.13, -0.12], "O38": [9.42, 6.09, 2.58], "O39": [6.56, 2.88, 12.39], "O41": [0.46, 11.17, 8.77], "O42": [5.91, 10.24, 3.89], "O44": [4.84, 11.74, 10.6], "O46": [10.75, 11.8, 11.32], "O48": [6.63, 4.4, 8.24], "O51": [7.67, 9.03, 2.37], "O55": [11.25, 2.18, 10.88], "O57": [11.36, 3.69, 8.66], "O58": [3.97, 10.61, 5.52], "O60": [0.85, 9.43, 10.73], "O64": [1.84, 9.35, 6.07], "O66": [1.42, 1.41, 8.54], "O67": [9.11, 4.98, 8.42], "O70": [7.12, 10.52, 0.09], "O71": [6.89, 6.89, 7.22], "Si74": [8.37, 4.91, 2.22], "Si75": [3.9, 0.58, 2.08], "Si77": [7.99, 3.16, 11.89], "Si79": [3.52, 11.56, 11.39], "Si81": [1.89, 11.91, 8.85], "Si84": [2.55, 10.79, 6.21], "Si86": [0.76, 2.51, 9.52], "Si89": [10.51, 4.64, 7.7], "Si91": [7.86, 9.37, 0.76], "Si92": [9.74, 8.59, 9.08], "Si95": [11.23, 10.73, 10.24], "Si98": [10.41, 1.27, 11.92], "Si99": [1.6, 9.37, 0.03], "Si102": [7.69, 7.18, 10.55], "Sr108": [6.32, 0.6, -0.25]}}], "notes_on_the_results": {"warnings": ["HSE06 often shares a hole between two O in silica, as at five of our six sites of Al there, where spin resonance finds it on one."]}}